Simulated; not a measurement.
{"formula": "Ba2SrAs2", "space_group": "P2_1/c", "property": "relaxed structure and formation energy", "method": {"name": "r²SCAN+rVV10", "program": "dft", "known_error": "On compounds with a large volume per atom in our tests, it missed measured formation enthalpies by 0.06 eV per atom and volumes by 1.7% on average. Its competing phases and elements may have used one too. Put on one zero, their energies agreed within 0.13 meV per atom in nine of ten, but about one magnetic run in fifty ended in another state."}, "notes": ["A learned potential took the relaxation's first steps, and DFT finished it. No distortion of lower symmetry was looked for, except any that an order of spins or orbitals brings, so the crystal may be unstable against one.", "The hull is built from a list of measured and predicted phases of these elements, in the same method. Most of those were relaxed by a learned potential and then loosely by DFT, which in a few left the potential's cell as it was.", "A label such as Ba1 counts that element's sites, in the structure's order.", "The formation energy is relative to bcc Ba, fcc Sr (ferromagnetic in r²SCAN+rVV10, unlike the real metal; the moments lower that metal by about 8 meV per Sr atom) and grey As.", "The gap in r²SCAN+rVV10 is typically 20 to 30% too narrow, by our tests."], "caution": "Some of these results are doubtful; see the notes after them.", "values": {"formation_energy_eV_per_atom": -1.316, "energy_above_hull_meV_per_atom": 38, "cohesive_energy_eV_per_atom": 3.82, "band_gap_eV": 1.63, "gap_is_direct": false, "least_direct_gap_eV": 1.74, "density_g_per_cm3": 4.57, "volume_Å3_per_atom": 37.23, "magnetic_order": "none", "dimensions_of_bonding": 3, "is_polar": false, "nearest_neighbours_Å": {"Sr–As": 2.97, "Ba–As": 3.24}, "neighbours": {"Ba1": "5 As at 3.31 to 3.60 Å [BaAs₅ square pyramid]", "Ba2": "4 As (1 at 3.24, 2 at 3.31 and 1 at 3.71 Å) [BaAs₄, with angles of 81 to 151°; 2 more As at 4.30 to 4.40 Å]", "Sr": "4 As at 2.97 to 3.10 Å [SrAs₄, with angles of 95 to 121°]", "As1": "1 Sr at 3.10 Å and 6 Ba at 3.31 to 3.53 Å", "As2": "3 Sr (1 at 2.97, 1 at 3.04 and 1 at 3.07 Å) and 3 Ba (1 at 3.24, 1 at 3.60 and 1 at 3.71 Å)"}, "shortest_distances_of_other_pairs_Å": {"Ba–Sr": 3.81}, "lowest_mixture_of_other_formulas": [{"formula": "Ba3As2", "space_group": "I-42d", "share_of_atoms": 0.667, "formation_energy_eV_per_atom": -1.353, "structure_is_by_analogy": true}, {"formula": "Sr3As2", "space_group": "Pnma", "share_of_atoms": 0.333, "formation_energy_eV_per_atom": -1.357, "structure_is_by_analogy": true}], "energy_above_that_mixture_meV_per_atom": 38}, "structure": {"cell": {"a": 10.569, "b": 8.391, "c": 8.432, "beta": 84.67}, "sites": [["Ba", "4e", 0.0725, 0.2246, 0.4692], ["Ba", "4e", 0.3047, 0.6908, 0.5372], ["Sr", "4e", 0.3799, 0.1133, 0.6658], ["As", "4e", 0.1257, 0.5596, 0.2636], ["As", "4e", 0.372, 0.0625, 0.3067]], "relaxed_in": "r²SCAN+rVV10", "before_relaxation": {"source": "a calculated one from the Alexandria database", "space_group": "P2_1/c", "cell": {"a": 11.701, "b": 8.266, "c": 8.72, "beta": 93.46}, "sites": [["Ba", "4e", 0.1047, 0.154, 0.357], ["Ba", "4e", 0.2776, 0.7026, 0.502], ["Sr", "4e", 0.3958, 0.1415, 0.6447], ["As", "4e", 0.1539, 0.5116, 0.2094], ["As", "4e", 0.3688, 0.0238, 0.2941]]}}, "notes_on_the_results": {"notes": ["The crystal's relaxation moved far from the starting structure.", "Through its 5 As, Ba1 shares edges with 6 Ba and 2 Sr, and corners with 10 Ba (Ba–As–Ba 90 to 154°) and 3 Sr. Through its 4 As, Ba2 shares edges with 4 Ba and 1 Sr, and corners with 6 Ba (Ba–As–Ba 90 to 154°) and 6 Sr. Through its 4 As, Sr shares edges with 3 Ba and 1 Sr, and corners with 9 Ba and 4 Sr (Sr–As–Sr 105 to 119°).", "Another structure of this formula, one built by analogy with a form of SrMg₂As₂, in space group P-3m1, lies 24 meV per atom above the crystal.", "No moments survive from a start with parallel spins.", "The band gap is indirect, from the zone-boundary point k = (0.5, 0, 0) to the zone-boundary point k = (0, 0.5, 0). The least direct gap lies at Γ. Here k is in the reciprocal axes of the conventional cell."]}, "run_times": {"relaxation_and_ground_state": ["The learned potential PET-MAD, first guess at the structure, which DFT may not use (20 atoms): 15 s on 4 vCPUs (AMD EPYC).", "r²SCAN+rVV10 single point (20 atoms, 12 k-points, spin-polarised): 13 s on 16 vCPUs (AMD EPYC).", "r²SCAN+rVV10 relaxation, 3 runs (20 atoms): from 16 s (60 k-points, 2 steps) to 32 s (12 k-points, 13 steps) on 16 vCPUs (AMD EPYC), summing to 65 s.", "r²SCAN+rVV10 single point with band energies, 3 runs (20 atoms, 18 k-points): from 12 s (bands at 9 k-points) to 24 s (bands at 59 k-points) on 16 vCPUs (AMD EPYC), summing to 54 s.", "Together these used 36 vCPU-minutes."]}}